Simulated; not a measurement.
{"formula": "Zr3Fe8Ga", "space_group": "P3m1", "property": "relaxed structure and formation energy", "method": {"name": "r²SCAN", "program": "dft", "known_error": "On magnetic metals in our tests, it missed measured formation enthalpies by 0.08 eV per atom and volumes by 2% on average. Its competing phases and elements may have used any of our builds. Put on one zero, their energies agreed within 0.13 meV per atom in nine of ten, but about one magnetic run in fifty ended in another state."}, "notes": ["A learned potential took the relaxation's first steps, and DFT finished it. No distortion of lower symmetry was looked for, except any that an order of spins or orbitals brings, so the crystal may be unstable against one.", "The hull is built from a list of measured and predicted phases of these elements, in the same method. Most of those were relaxed by a learned potential and then loosely by DFT, which in a few left the potential's cell as it was.", "In our tests the cohesive energies of 22 transition metals missed by 0.4 eV per atom on average, and a compound carries its elements' errors in proportion.", "The states at the Fermi level are averaged over about 0.1 eV.", "A label such as Zr1 counts that element's sites, in the structure's order.", "The formation energy is relative to ω-Zr (lower in r²SCAN than its usual form), ferromagnetic bcc Fe and α-Ga.", "r²SCAN puts the magnetic metals Cr, Fe and Co too low in energy beside many of their compounds, so one that has been made can seem unstable, most of all where that element is among its competing phases. In our tests, the formation energies of CoSb, Co₂P, Zr₂Co, HfCo₂, FeGe, FeSi and Cr₃Si lay about 0.1 to 0.2 eV per atom above measured ones, but those of Pt's alloys with Cr or Fe (CrPt₃, FePt, FePt₃ and Fe₃Pt) lay about as far below.", "r²SCAN can give a metal moments that are too large, or that the real one lacks, and can choose the wrong order."], "structure": {"cell": {"a": 4.965, "c": 8.082}, "sites": [["Zr", "1a", 0, 0, 0], ["Zr", "1a", 0, 0, 0.385], ["Zr", "1b", "1/3", "2/3", 0.5224], ["Fe", "1c", "2/3", "1/3", 0.4451], ["Fe", "1c", "2/3", "1/3", 0.945], ["Fe", "3d", 0.4984, 0.5016, 0.1949], ["Fe", "3d", 0.833, 0.167, 0.6975], ["Ga", "1b", "1/3", "2/3", 0.8925]], "relaxed_in": "r²SCAN", "before_relaxation": {"source": "a calculated one, made by putting other elements into a structure from the Materials Project or the Crystallography Open Database and relaxing it with the learned potential PET-OMat", "space_group": "P3m1", "cell": {"a": 4.914, "c": 8.002}, "sites": [["Zr", "1a", 0, 0, 0], ["Zr", "1a", 0, 0, 0.3815], ["Zr", "1b", "1/3", "2/3", 0.5252], ["Fe", "1c", "2/3", "1/3", 0.4435], ["Fe", "1c", "2/3", "1/3", 0.9466], ["Fe", "3d", 0.4977, 0.5023, 0.1947], ["Fe", "3d", 0.8336, 0.1664, 0.6987], ["Ga", "1b", "1/3", "2/3", 0.8936]]}}, "values": {"formation_energy_eV_per_atom": -0.155, "energy_above_hull_meV_per_atom": 75, "cohesive_energy_eV_per_atom": 4.92, "band_gap_eV": 0.0, "states_at_fermi_level_per_eV_per_atom": 0.58, "unenhanced_sommerfeld_coefficient_mJ_per_K2_per_mol_of_atoms": 1.37, "density_g_per_cm3": 7.6, "volume_Å3_per_atom": 14.38, "magnetic_order": "ferrimagnetic", "kind_of_order_is_decided_in_this_method": true, "net_moment_μB_per_formula_unit": 15.24, "dimensions_of_bonding": 3, "is_polar": true, "nearest_neighbours_Å": {"Fe–Fe": 2.46, "Fe–Ga": 2.83, "Zr–Fe": 2.84}, "neighbours": {"Zr1": "12 Fe (3 at 2.84, 3 at 2.90 and 6 at 2.94 Å), 3 Ga at 3.00 Å and 1 Zr at 3.11 Å", "Zr2": "12 Fe (6 at 2.91 and 6 at 2.92 Å) and 4 Zr (3 at 3.07 and 1 at 3.11 Å)", "Zr3": "12 Fe (6 at 2.86, 3 at 2.93 and 3 at 3.00 Å), 1 Ga at 2.99 Å and 3 Zr at 3.07 Å", "Fe1": "6 Fe at 2.49 Å and 6 Zr (3 at 2.91 and 3 at 2.93 Å) [icosahedron]", "Fe2": "6 Fe (3 at 2.46 and 3 at 2.49 Å), 3 Ga at 2.90 Å and 3 Zr at 2.90 Å [icosahedron]", "Fe3": "6 Fe (2 at 2.46, 2 at 2.49 and 2 at 2.51 Å), 1 Ga at 2.83 Å and 5 Zr (2 at 2.92, 2 at 2.94 and 1 at 3.00 Å) [icosahedron]", "Fe4": "6 Fe (1 at 2.46, 2 at 2.48 and 3 at 2.49 Å), 4 Zr (1 at 2.84, 2 at 2.86 and 1 at 2.91 Å) and 2 Ga at 2.94 Å [icosahedron]", "Ga": "12 Fe (3 at 2.83, 3 at 2.90 and 6 at 2.94 Å) and 4 Zr (1 at 2.99 and 3 at 3.00 Å)"}, "lowest_mixture_of_other_formulas": [{"formula": "ZrFe5", "space_group": "F-43m", "share_of_atoms": 0.667, "formation_energy_eV_per_atom": -0.113, "structure_is_by_analogy": true}, {"formula": "ZrFe2", "space_group": "Fd-3m", "share_of_atoms": 0.167, "formation_energy_eV_per_atom": -0.199, "structure_is_from": "the Materials Project"}, {"formula": "ZrGa", "space_group": "I4_1/amd", "share_of_atoms": 0.167, "formation_energy_eV_per_atom": -0.724, "structure_is_from": "the Materials Project"}], "energy_above_that_mixture_meV_per_atom": 75}, "notes_on_the_results": {"notes": ["Another structure of this formula, one built by analogy with a form of Zr₃Fe₈Al, in space group R3m, lies 18 meV per atom below the crystal. That structure has a formation energy of −0.173 eV per atom and 14.3 Å³ per atom, and is listed with 12 atoms in its primitive cell. On its own mesh of k-points, that structure's gap is zero in r²SCAN."]}, "run_times": {"relaxation_and_ground_state": ["The learned potential PET-OMat, first guess at the structure, which DFT may not use (12 atoms): 11 s on 4 vCPUs (AMD EPYC).", "r²SCAN single point, 2 runs (12 atoms, spin-polarised): 32 s (75 k-points) and 1.8 min (240 k-points, light settings) on 4 vCPUs (Intel Xeon).", "r²SCAN single point (24 atoms, 144 k-points, spin-polarised, light settings): 2.5 min on 16 vCPUs (AMD EPYC).", "r²SCAN single point (24 atoms, 144 k-points, spin-polarised, light settings): 71 s on one H100 GPU.", "r²SCAN relaxation, 2 runs (spin-polarised, 6 steps): 26 s (12 atoms, 288 k-points) and 26 s (24 atoms, 144 k-points) on 16 vCPUs (AMD EPYC).", "r²SCAN single point, 9 runs (12 atoms, 240 k-points, light settings): from 18 s to 52 s (spin-polarised) on 4 vCPUs (Intel Xeon), summing to 6.0 min.", "r²SCAN single point, 3 runs (spin-polarised, light settings): from 43 s (12 atoms, 240 k-points) to 2.2 min (24 atoms, 120 k-points) on 16 vCPUs (Intel Xeon), summing to 4.2 min.", "r²SCAN single point, 6 runs (spin-polarised): from 11 s (24 atoms, 144 k-points, light settings) to 39 s (12 atoms, 600 k-points) on 16 vCPUs (AMD EPYC), summing to 2.5 min.", "r²SCAN single point, 4 runs (spin-polarised, light settings): from 22 s (12 atoms, 288 k-points) to 60 s (24 atoms, 144 k-points) on 4 vCPUs, summing to 2.9 min.", "r²SCAN single point, with its SCF unconverged, 2 runs (24 atoms, 144 k-points, spin-polarised, light settings): 5.1 to 8.4 min each on 4 vCPUs (AMD EPYC 9R45).", "r²SCAN relaxation (12 atoms, 288 k-points, spin-polarised, 6 steps): 43 s on 16 vCPUs (Intel Xeon).", "r²SCAN single point with band energies (12 atoms, 600 k-points, bands at 173 k-points, spin-polarised): 1.8 min on 4 vCPUs (Intel Xeon 6975P-C).", "Together these used 4.7 vCPU-hours and 71 s of an H100."]}}